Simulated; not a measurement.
{"formula": "ZnV2O6", "space_group": "C2/m", "property": "Raman spectrum", "method": {"name": "harmonic modes at Γ, from force constants, Born charges and Raman tensors by perturbation theory in r²SCAN, with Placzek's formula for a powder's areas at 532 nm and 300 K, off resonance", "program": "The DFT code, with our own scripts for the modes, their symmetries and their areas", "known_error": "In our tests on 40 insulators, half of 110 measured Raman lines were met within 1.4%, and nine in ten within 7%; the line of largest area was the one that is measured strongest in 8 of 10 crystals (whose spectra we took from memory), and no efficiency was set against a measured one."}, "notes": ["Strongest means of largest area. Widths aren't calculated, and a narrow line may stand taller.", "Only a few kinds of bond are examined in naming a mode's motion, so it may also stretch others.", "The remaining notes are on the crystal's structure and ground state.", "A measured crystal that otherwise matches it is reported with a distortion to a lower symmetry, which the calculated one lacks.", "In our tests on thirteen oxides of pentavalent V, the gap in r²SCAN was from 13% narrower than the measured one to 30% wider, and more often wider."], "caution": "Some of these results are doubtful; see the notes after them.", "structure": {"cell": {"a": 9.265, "b": 3.477, "c": 6.633, "beta": 110.34}, "sites": [["Zn", "2a", 0, 0, 0], ["V", "4i", 0.1958, 0, 0.6607], ["O", "4i", 0.0379, 0, 0.7276], ["O", "4i", 0.3059, 0, 0.4325], ["O", "4i", 0.3458, 0, 0.8888]], "relaxed_in": "r²SCAN", "starting_structure": "a measured one from the Crystallography Open Database"}, "values": {"lines_allowed_by_symmetry": 12, "strongest_line_cm-1": 950, "strongest_line_percent_of_area": 31, "strongest_line_efficiency_1e-9_per_cm_per_sr": 1800, "total_efficiency_1e-9_per_cm_per_sr": 5700, "lines": [{"frequency_cm-1": 150, "symmetry": "Ag", "area_percent_of_strongest": 28, "kinetic_energy_and_motion": "V 54%, O 46%"}, {"frequency_cm-1": 173, "symmetry": "Bg", "area_percent_of_strongest": 37, "kinetic_energy_and_motion": "V 70%, O 30%"}, {"frequency_cm-1": 216, "symmetry": "Ag", "area_percent_of_strongest": 7, "kinetic_energy_and_motion": "O 79%, V 21%"}, {"frequency_cm-1": 271, "symmetry": "Bg", "area_percent_of_strongest": 18, "kinetic_energy_and_motion": "O 100%"}, {"frequency_cm-1": 293, "symmetry": "Ag", "area_percent_of_strongest": 5, "kinetic_energy_and_motion": "O 78%, V 22%"}, {"frequency_cm-1": 304, "symmetry": "Bg", "area_percent_of_strongest": 36, "kinetic_energy_and_motion": "O 74%, V 26%"}, {"frequency_cm-1": 347, "symmetry": "Ag", "area_percent_of_strongest": 11, "kinetic_energy_and_motion": "O 69%, V 31%"}, {"frequency_cm-1": 435, "symmetry": "Ag", "area_percent_of_strongest": 25, "kinetic_energy_and_motion": "O 84%, V 16%"}, {"frequency_cm-1": 523, "symmetry": "Ag", "area_percent_of_strongest": 7, "kinetic_energy_and_motion": "O 93%"}, {"frequency_cm-1": 732, "symmetry": "Bg", "area_percent_of_strongest": 35, "kinetic_energy_and_motion": "O 96%; stretches V–O"}, {"frequency_cm-1": 806, "symmetry": "Ag", "area_percent_of_strongest": 11, "kinetic_energy_and_motion": "O 68%, V 32%; stretches V–O"}, {"frequency_cm-1": 950, "symmetry": "Ag", "area_percent_of_strongest": 100, "kinetic_energy_and_motion": "O 83%, V 17%; stretches V–O"}], "optical_modes_by_where_symmetry_allows_them": {"Raman": "8Ag + 4Bg", "infrared": "4Au + 8Bu"}, "mean_electronic_permittivity": 5.31}, "ground_state": {"method": "r²SCAN", "program": "dft", "energy_above_hull_meV_per_atom": 5, "magnetic_order": "none"}, "notes_on_the_results": {"notes": ["In the vibration at 950 cm⁻¹, with the largest move of an atom taken as 0.1 Å, the first-order changes of length include −0.01 to +0.12 Å for V–O (1.66 to 1.84 Å long, and changing most at 1.66) and −0.07 to −0.05 Å for Zn–O (1.96 to 2.21 Å long, and changing most at 1.96).", "For the three strongest lines, the sites with at least 15% of the kinetic energy are: O3 (52%), O1 (31%) and V (17%) in the Ag line at 950 cm⁻¹; V (70%) and O3 (24%) in the Bg line at 173 cm⁻¹; O3 (59%) and V (26%) in the Bg line at 304 cm⁻¹. An element's sites are numbered in the structure's order.", "With a least direct gap of only 2.65 eV in r²SCAN, the Raman strengths are rough, and in our test a gap of 1.2 eV gave ZnO the wrong strongest line. They grow fast as a gap narrows, so any error in the gap shows in them, and a laser of 2.33 eV that is near the real gap, or above it, gives other strengths, by resonance.", "A separate calculation of its harmonic spectrum, by frozen waves, found no imaginary mode at its own wavevectors.", "The remaining notes are on the crystal's structure and ground state.", "The crystal's relaxation began in space group C2 with 9 atoms in the primitive cell, and ended within 0.03 Å of the higher symmetry of space group C2/m."]}, "run_times": {"this_property": ["r²SCAN DFPT Γ-point phonons, permittivity and Born charges with their ground state (9 atoms, 144 k-points, further k-points of its own for the field's response): 17 s on 16 vCPUs (AMD EPYC).", "r²SCAN DFPT Raman tensors and χ⁽²⁾ with their ground state (9 atoms, 196 k-points, further k-points of its own for the field's response): 50 s on 16 vCPUs (AMD EPYC).", "Together these used 18 vCPU-minutes."]}}